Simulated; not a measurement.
{"material": "amorphous Hf₆₀Al₂₀Zr₂₀ oxide", "family": "amorphous high-κ oxides", "design": {"base": "Hf", "second": "Zr", "second_percent": 20, "third": "Al", "third_percent": 20, "fourth": null, "fourth_percent": 0, "nitrogen": 0}, "nominal_atomic_percent": {"Al": 6.9, "Hf": 20.69, "O": 65.52, "Zr": 6.9}, "method": "One cell of this glass, which learned potentials quenched from the melt and DFT then relaxed. One cell's values scatter about the glass's. Springs kept the hot anions from pairing. So fast a quench leaves more disorder than a real glass has, and the composition may really crystallise or unmix. VASP then calculated the cells in r²SCAN+rVV10 at one k-point, without spin. A cell counts as relaxed if no force is over 0.15 eV/Å. A learned potential proposes how the ions follow a strain or a field, and directions in which it slides are pinned. That can leave one cell's modulus a fifth too high. The moduli are Voigt's averages, an upper bound. Neighbours are counted within 1.32 times the cation's usual distance to its three nearest anions, and their means are over the cations. The mean bond length averages each kind of bond's median. The formation energy is from the elements' crystals and molecules, whose runs had their own cutoff and k-meshes, with no correction. The electrons' responses are plain r²SCAN's. The spectrum is of independent electrons on a finer mesh, with the empty bands raised by HSE06's shift. Tauc's line is fitted where α is 30,000 to 200,000 per cm, and no gap is given where it ends well below the cells' lowest transitions. The index is at 633 nm, from ε∞ in a finite field, with that spectrum's dispersion.", "check_against_measurements": {"summary": "Against measurements on dense films and bulk glasses of oxides and oxynitrides, this method's mean error, and its root-mean-square error in a change, were: density 1% low and 5% (45 cases); Young's modulus 18% low and 21% (29 cases); index 1% high and 3% (34 cases); dielectric constant κ 3% low and 37% (76 cases); Tauc gap 13% low and 23% (31 cases, and 1 with no value). Over amorphous materials of all sorts, they were 1% high and 2% for 50 bond lengths, and 1% high and 13% for 53 coordination numbers. No formation energy or thermal conductivity was compared.", "properties": {"density": {"bar": "met", "least_change_taken_as_resolved": "12%"}, "Young's modulus": {"bar": "missed, with an error in a change of 21% (23% among films), against a bar of 11% and 64% for predicting no change", "least_change_taken_as_resolved": "26%"}, "refractive index": {"bar": "missed, with an error in a change of 4.1% among films, against a bar of 3.5% and 19% for predicting no change", "least_change_taken_as_resolved": "7%"}, "dielectric constant κ": {"bar": "missed, with an error in a change of 37% (45% among films), against a bar of 15% and 90% for predicting no change", "least_change_taken_as_resolved": "57%"}, "Tauc gap": {"bar": "missed, with an error in a change of 23%, against a bar of 9% and 39% for predicting no change", "least_change_taken_as_resolved": "26%"}, "mean bond length": {"bar": "missed, with an error in a change of 2.7% among films, against a bar of 2% and 22% for predicting no change", "least_change_taken_as_resolved": "4%"}, "mean coordination number": {"bar": "missed, with an error in a change of 13% (15% among films), against a bar of 10% and 69% for predicting no change", "least_change_taken_as_resolved": "17%"}}}, "atoms_in_the_cell": {"Al": 6, "Hf": 21, "O": 65, "Zr": 7}, "density_g_per_cm3": 7.945, "youngs_modulus_gpa": 153.223, "mean_coordination": 6.265, "mean_bond_length_angstrom": 2.083, "formation_energy_ev_per_atom": -3.629, "static_dielectric_constant": 20.22, "refractive_index": 2.081, "tauc_gap_ev": 5.21, "bulk_modulus_gpa": 150.241, "shear_modulus_gpa": 57.602, "electronic_dielectric_constant": 4.206, "hse06_gap_between_levels_at_gamma_ev": 4.993, "failures": [], "structure_from_the_learned_potential": {"cubic_cell_side_angstrom": 10.55, "positions_angstrom": {"Al": [[7.92, 9.688, 9.337], [5.79, 8.161, 7.98], [10.102, 4.828, 8.149], [0.698, 7.273, 6.152], [0.065, 9.336, 2.786], [3.386, 8.785, 6.169]], "Hf": [[2.58, 6.721, 1.229], [7.839, 5.86, 9.688], [7.778, 2.346, 10.463], [9.446, 9.78, 5.514], [4.438, 0.58, 0.109], [5.069, 4.364, 0.555], [5.606, 7.811, 0.625], [1.604, 10.342, 8.13], [7.783, 9.601, 2.263], [4.809, 9.085, 3.502], [5.762, 2.979, 8.16], [10.416, 8.131, 10.521], [2.283, 2.936, 8.851], [4.703, 5.834, 5.4], [1.879, 0.432, 4.474], [2.61, 3.476, 2.584], [6.397, 0.118, 5.979], [4.318, 2.754, 5.45], [7.859, 6.851, 5.886], [10.489, 4.222, 0.638], [0.297, 0.872, 0.443]], "O": [[10.312, 3.506, 6.954], [6.369, 8.175, 2.472], [4.091, 3.629, 9.362], [9.191, 10.534, 3.537], [6.724, 9.676, 7.982], [1.568, 7.143, 10.005], [5.777, 1.656, 4.803], [0.992, 6.243, 4.731], [5.055, 1.486, 7.066], [1.041, 4.467, 9.338], [9.59, 2.367, 1.174], [6.479, 5.884, 1.086], [9.612, 6.246, 0.115], [6.574, 4.272, 9.603], [2.536, 2.943, 6.849], [6.428, 6.185, 4.399], [3.178, 4.441, 4.608], [7.206, 9.173, 0.33], [8.861, 0.712, 9.611], [7.686, 2.459, 8.155], [4.77, 0.145, 2.04], [9.133, 3.95, 9.656], [0.892, 0.572, 2.459], [3.724, 7.472, 4.947], [1.529, 2.758, 0.835], [0.948, 7.888, 1.962], [2.605, 10.488, 6.343], [4.009, 6.339, 10.197], [9.104, 8.419, 9.128], [9.186, 8.033, 2.95], [6.45, 7.242, 9.326], [3.114, 1.965, 3.935], [4.903, 9.475, 5.574], [0.635, 1.614, 8.903], [5.943, 1.602, 9.871], [4.611, 9.285, 10.164], [3.661, 5.064, 1.872], [2.962, 9.655, 3.675], [0.721, 5.874, 7.261], [6.725, 3.386, 1.454], [6.542, 10.355, 3.725], [9.164, 4.813, 2.151], [4.236, 2.587, 1.445], [8.289, 0.841, 6.146], [8.539, 5.764, 7.784], [9.642, 7.824, 6.169], [7.433, 0.99, 1.536], [3.177, 5.581, 6.91], [8.008, 2.857, 3.759], [0.616, 9.212, 4.529], [5.472, 3.797, 3.711], [8.811, 5.627, 4.526], [1.113, 9.756, 9.997], [2.981, 1.013, 9.285], [0.779, 3.466, 3.847], [1.791, 8.259, 7.13], [6.014, 6.875, 6.771], [7.588, 8.864, 5.53], [4.042, 8.254, 7.82], [9.774, 9.754, 1.149], [0.083, 1.272, 5.195], [5.377, 4.121, 6.536], [1.202, 5.272, 1.912], [3.967, 7.875, 1.945], [10.349, 10.339, 7.324]], "Zr": [[10.211, 6.29, 3.144], [2.824, 6.717, 8.445], [1.435, 4.423, 5.739], [9.754, 2.046, 3.51], [5.97, 1.791, 2.773], [9.452, 1.729, 7.546], [7.268, 4.733, 3.174]]}}, "structure_relaxed_by_dft": {"cubic_cell_side_angstrom": 10.531, "positions_angstrom": {"Al": [[7.905, 9.681, 9.313], [5.771, 8.133, 7.94], [10.076, 4.834, 8.146], [0.698, 7.265, 6.132], [0.063, 9.319, 2.777], [3.379, 8.751, 6.144]], "Hf": [[2.581, 6.713, 1.215], [7.824, 5.862, 9.686], [7.766, 2.354, 10.459], [9.427, 9.759, 5.51], [4.436, 0.579, 0.117], [5.059, 4.373, 0.555], [5.592, 7.808, 0.606], [1.618, 10.329, 8.103], [7.768, 9.591, 2.259], [4.809, 9.037, 3.512], [5.763, 2.976, 8.154], [10.401, 8.115, 10.501], [2.273, 2.93, 8.897], [4.719, 5.765, 5.327], [1.866, 0.424, 4.447], [2.619, 3.486, 2.601], [6.384, 0.121, 5.968], [4.269, 2.713, 5.484], [7.841, 6.844, 5.875], [10.481, 4.214, 0.646], [0.291, 0.862, 0.419]], "O": [[10.294, 3.524, 6.939], [6.36, 8.165, 2.452], [4.094, 3.623, 9.357], [9.175, 10.52, 3.534], [6.703, 9.656, 7.969], [1.577, 7.148, 9.975], [5.764, 1.676, 4.809], [0.994, 6.224, 4.726], [5.037, 1.476, 7.077], [1.042, 4.485, 9.324], [9.581, 2.359, 1.174], [6.493, 5.892, 1.063], [9.612, 6.227, 0.126], [6.578, 4.254, 9.597], [2.516, 2.925, 6.879], [6.439, 6.227, 4.366], [3.152, 4.395, 4.588], [7.182, 9.173, 0.318], [8.85, 0.715, 9.6], [7.686, 2.464, 8.137], [4.768, 0.141, 2.042], [9.122, 3.952, 9.646], [0.883, 0.562, 2.455], [3.741, 7.434, 4.915], [1.544, 2.746, 0.782], [0.937, 7.874, 1.947], [2.608, 10.473, 6.312], [4.01, 6.305, 10.18], [9.073, 8.39, 9.118], [9.164, 8.027, 2.958], [6.425, 7.223, 9.291], [3.122, 1.945, 3.919], [4.898, 9.445, 5.581], [0.631, 1.614, 8.874], [5.947, 1.595, 9.863], [4.584, 9.272, 10.133], [3.667, 5.071, 1.884], [2.968, 9.627, 3.676], [0.722, 5.883, 7.268], [6.708, 3.396, 1.466], [6.529, 10.336, 3.737], [9.163, 4.795, 2.15], [4.24, 2.599, 1.457], [8.268, 0.84, 6.131], [8.521, 5.759, 7.772], [9.626, 7.806, 6.156], [7.422, 1.0, 1.547], [3.141, 5.561, 6.84], [7.972, 2.849, 3.754], [0.617, 9.187, 4.515], [5.45, 3.872, 3.761], [8.806, 5.61, 4.521], [1.095, 9.736, 9.962], [2.966, 1.003, 9.291], [0.777, 3.439, 3.817], [1.789, 8.249, 7.103], [5.997, 6.841, 6.74], [7.566, 8.858, 5.529], [4.024, 8.213, 7.799], [9.746, 9.736, 1.145], [0.075, 1.273, 5.205], [5.333, 4.109, 6.539], [1.216, 5.259, 1.908], [3.96, 7.868, 1.933], [10.335, 10.317, 7.31]], "Zr": [[10.202, 6.28, 3.141], [2.806, 6.675, 8.413], [1.431, 4.418, 5.765], [9.725, 2.048, 3.495], [5.955, 1.792, 2.786], [9.448, 1.734, 7.503], [7.261, 4.738, 3.17]]}}, "run_times": ["melt and quench on the learned potential PET-MAD-S 1.6 (with VASP's single points, to correct its pressure), 6 runs (99 to 104 atoms): 5,259 to 7,650 s each on 4 vCPUs (AMD EPYC).", "r²SCAN+rVV10 relaxation in VASP, 6 runs (99 to 104 atoms): 263 to 561 s each on 16 vCPUs (AMD EPYC, Intel Xeon).", "r²SCAN response to a field in VASP, 4 runs (99 to 104 atoms): 938 to 1,430 s each on 16 vCPUs (AMD EPYC, Intel Xeon).", "r²SCAN+rVV10 force constants in VASP, 4 runs (99 to 104 atoms): 441 to 1,292 s each on 16 vCPUs (AMD EPYC, Intel Xeon).", "r²SCAN+rVV10 elastic constants in VASP, 6 runs (99 to 104 atoms): 775 to 1,375 s each on 16 vCPUs (AMD EPYC, Intel Xeon).", "HSE06 levels in VASP, 4 runs (99 to 104 atoms): 188 to 296 s each on 16 vCPUs (AMD EPYC, Intel Xeon).", "r²SCAN optical spectrum in VASP, 4 runs (99 to 104 atoms): 513 to 1,183 s each on 16 vCPUs (AMD EPYC, Intel Xeon)."]}